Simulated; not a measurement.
{"formula": "Pr2Pt3Si5", "space_group": "Ibam", "property": "optical response and colour of a metal", "method": {"name": "r²SCAN", "program": "our DFT code", "known_error": "In our tests on 21 metals, its reflectance near 633 nm missed the measured one by 4 percentage points in the median, but by 19 to 28 in copper, TiN and AuAl₂, and in an earlier test by 38 in VN."}, "notes": ["The spectrum is that of independent particles, without local fields or spin–orbit coupling. The free electrons' damping isn't calculated, but taken as 0.1 eV. The transitions between bands are smeared by 0.1 eV, and their lifetimes, which would smooth peaks and dips, are left out.", "A reflectance is a flat surface's at normal incidence, and the colour is that of its mirror reflection in daylight. They and ε are means over polarisations. The film is free-standing and has that mean ε, and the sunlight is AM1.5G. The sphere is far smaller than the wavelength, and a value for a range is a mean over photon energy.", "The 4f electrons of Pr are held in the core, so every transition from or to them is missing.", "The lowest plasmon is taken as the first energy at which ε₁ rises through zero with an ε₂ under 2, or under 5 if that zero is sharp. The strongest peak of energy loss can lie far higher. Over 8 eV ε₁ often grazes zero, so the plasmon can be many eV wide, and another zero could have counted. Its energy hasn't been tested against measurement.", "The remaining notes are on the crystal's structure and ground state.", "Pr is calculated as trivalent, with its 4f electrons held in the core, so their moment and levels are left out. Its PAW file is pslibrary's, regenerated with an added f projector that was set by agreement with VASP.", "The ground state's values with spin–orbit coupling are our DFT code's without it, plus the changes that VASP finds in r²SCAN, since our DFT code can't add it with our PAW files that hold 4f electrons in the core."], "values": {"unscreened_plasma_energy_of_free_electrons_eV": 3.12, "least_unscreened_plasma_energy_over_polarisations_eV": 2.35, "polarisation_of_plasmon_and_onset": "along b", "lowest_plasmon_eV": 17.15, "interband_onset_eV": null, "reflectance_percent": {"450 nm": 47, "550 nm": 46, "633 nm": 50, "650 nm": 50}, "permittivity_at_633_nm": {"ε1": 3.4, "ε2": 18}, "interband_ε2": {"0.5 eV": 53, "0.75 eV": 39, "1 eV": 31, "1.25 eV": 27, "1.5 eV": 21, "2 eV": 18, "3 eV": 15, "5 eV": 9.4}, "colour_CIELAB": {"L*": 74, "a*": 2, "b*": 0, "C*": 2}, "sunlight_absorbed_by_an_opaque_piece_percent": 47, "daylight_through_a_10_nm_film_percent": 27, "width_of_hyperbolic_range_eV": 0.0, "absorption_of_a_small_sphere_in_water_um2_per_um3": {"400 to 700 nm": 13, "700 to 1350 nm": 5.6}, "mean_interband_ε2_from_800_to_2500_nm": 32}, "structure": {"cell": {"a": 9.995, "b": 11.649, "c": 6.106}, "sites": [["Pr", "8j", 0.2333, 0.3712, 0], ["Pt", "4a", 0, 0, 0.25], ["Pt", "8j", 0.1103, 0.6355, 0], ["Si", "4b", 0.5, 0, 0.25], ["Si", "8g", 0, 0.2301, 0.25], ["Si", "8j", 0.1474, 0.1135, 0]], "relaxed_in": "r²SCAN", "starting_structure": "a calculated one from the Materials Project"}, "ground_state": {"method": "r²SCAN", "program": "our DFT code", "energy_above_hull_meV_per_atom": 0, "magnetic_order_without_4f_moments": "none"}, "notes_on_the_results": {"notes": ["The free electrons' plasma energy is 3.12 eV (2.3 along a, 3.5 along b and 3.4 along c). The plasmon is given for light polarised along b, where the crystal conducts best. That polarisation's ε₁ first rises through zero at 0.93 eV, but with an ε₂ of 31 that is too damped to count as a plasmon. The lowest zero that is sharp, or has little loss, is the plasmon at 17.15 eV.", "For light polarised along b, the ε₂ of the transitions between bands is already over 1 at 0.3 eV, the lowest energy that is looked at, so no onset is given. A clear window, in which it stays under 1 just above the plasmon, is looked for only where the plasmon lies under 5 eV.", "At 633 nm, depending on the polarisation, it reflects 48% along a, 52% along b and 49% along c, a contrast of 5 points by the unrounded values.", "The absorption of a small sphere of it in water has no strong, clear peak between 0.5 and 5 eV, but rises to 54 μm² per μm³ by 5 eV. The sphere's plasmon needs ε₁ near −3.5 and a small ε₂.", "From 5.53 eV to 6.92 eV, ε₁ is negative for one polarisation and positive for another, and that is the widest of several such stretches. But to count as hyperbolic it has to be larger in size than ε₂ in both, and no such range is 0.05 eV wide. Within that stretch it comes nearest at 5.96 eV, where ε is −0.50 + 8.0i along a, −1.2 + 8.0i along b and 0.80 + 7.0i along c."]}, "run_times": {"this_property": ["Our DFT code, r²SCAN single point with independent-particle optics (20 atoms, 192 k-points, 154 empty bands): 23 min on 16 vCPUs (AMD EPYC)."]}}